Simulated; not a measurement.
{"formula": "Tl2AsOF5", "space_group": "I4mm", "property": "electric field gradients and quadrupole couplings", "method": {"name": "r²SCAN+rVV10", "program": "dft", "known_error": "In our tests on 74 crystals, 83 quadrupole couplings of various elements lay typically 10% from the measured ones, and within 25% four times in five, though small ones can be far off."}, "notes": ["The gradients are for atoms at rest. Vzz is the tensor's principal value of largest size. A coupling is the size of eQVzz/h, for the isotope's tabulated quadrupole moment Q (Stone, IAEA, INDC(NDS)-0833, 2021). A site's number counts its element's sites in the structure's order.", "Spin–orbit coupling is left out, which can move the gradients at and beside Tl. In our tests it moved some heavy elements' by next to nothing, and Bi's in Bi₂Se₃ by over half.", "We haven't compared a gradient at Tl with measurement, so the known error doesn't cover it.", "The remaining notes are on the crystal's structure and ground state.", "The gap of a halide in r²SCAN+rVV10 is typically 25 to 35% too narrow, by our tests.", "With spin–orbit coupling a gap in r²SCAN+rVV10 is usually too narrow, so it needn't be nearer the real one than the gap without."], "values": {"sites": {"Tl": {"Vzz_1e21_V_per_m2": -12.0, "asymmetry": 0.03}, "As": {"Vzz_1e21_V_per_m2": -13.7, "asymmetry": 0.0, "Vzz_axis": "along c (along its bonds to F and O)", "isotope": "75As", "quadrupole_coupling_size_MHz": 103, "highest_NQR_line_MHz": 51.3}, "O": {"Vzz_1e21_V_per_m2": 14.5, "asymmetry": 0.0, "isotope": "17O", "quadrupole_coupling_size_MHz": 8.96, "highest_NQR_line_MHz": 2.69}, "F1": {"Vzz_1e21_V_per_m2": 16.6, "asymmetry": 0.0}, "F2": {"Vzz_1e21_V_per_m2": 16.4, "asymmetry": 0.06}}}, "structure": {"cell": {"a": 5.721, "c": 9.189}, "sites": [["Tl", "4b", 0, 0.5, 0], ["As", "2a", 0, 0, 0.2369], ["O", "2a", 0, 0, 0.055], ["F", "2a", 0, 0, 0.4361], ["F", "8c", 0.2202, 0.2202, 0.2594]], "relaxed_in": "r²SCAN+rVV10", "starting_structure": "a calculated one from the Alexandria database"}, "ground_state": {"method": "r²SCAN+rVV10", "program": "dft", "energy_above_hull_meV_per_atom": 30, "magnetic_order": "none"}, "notes_on_the_results": {"notes": ["By Löwdin's projections, As's p orbital along the axis of Vzz holds 0.63 electrons, and the two across it 0.59 each on average. These counts move charge from anions to cations, so they compare only between sites with like neighbours, and to about 0.03 electron. In our tests an imbalance of under 0.2 electron followed the gradient poorly."]}, "run_times": {"this_property": ["r²SCAN+rVV10 single point with electric field gradients (9 atoms, 245 k-points): 23 s on 4 vCPUs (Intel Xeon).", "r²SCAN+rVV10 single point (9 atoms, 245 k-points): 24 s on 4 vCPUs (Intel Xeon).", "Together these used 3.1 vCPU-minutes."]}}